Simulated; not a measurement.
{"formula": "NdPdBi", "space_group": "F-43m", "property": "band gap under pressure", "method": {"name": "r²SCAN+rVV10, from cells of slightly less and more volume with the shape and atoms relaxed, at 0 K", "program": "our DFT code", "known_error": "In our tests of r²SCAN on nine mostly stiff crystals without moments, the gap's dE/d ln V was on average 1.0 eV from the measured one and its dE/dP 7 meV per GPa, though a soft crystal's error per GPa can be many times that; none of those tests used our PAW files with 4f in the core."}, "notes": ["With 4f held in the core, the band edges are those of the other electrons, and the real crystal may have a 4f level between them.", "Spin–orbit coupling is left out. With Bi it can narrow the gap or close it, and change its slope.", "The remaining notes are on the crystal's structure and ground state.", "Nd is calculated as trivalent, with its 4f electrons held in the core, so their moment and levels are left out. Its PAW file is pslibrary's, regenerated with an added f projector that was set by agreement with VASP.", "Without spin–orbit coupling, the gap in r²SCAN+rVV10 of a compound of Pb, Bi or Po can be far wider than the real one, as it is in PbTe and Bi₂Te₃."], "caution": "Some of these results are doubtful; see the notes after them.", "structure": {"cell": {"a": 6.785}, "sites": [["Nd", "4a", 0, 0, 0], ["Pd", "4c", 0.25, 0.25, 0.25], ["Bi", "4b", 0.5, 0.5, 0.5]], "relaxed_in": "r²SCAN+rVV10", "starting_structure": "a calculated one from the Materials Project"}, "values": {"gap_slope_with_pressure_meV_per_GPa": 4.2, "gap_slope_with_log_volume_eV": -0.35, "least_direct_gap_slope_with_log_volume_eV": -6.78, "hydrostatic_bulk_modulus_GPa": 85.3}, "ground_state": {"method": "r²SCAN+rVV10", "program": "our DFT code", "energy_above_hull_meV_per_atom": 0, "band_gap_eV": 0.23, "magnetic_order_without_4f_moments": "none"}, "notes_on_the_results": {"notes": ["With 1% less and more volume (steps of 0.01 in ln V), and the shape and atoms relaxed, the pressure changes by +0.87 and −0.83 GPa, which is a bulk modulus of 85.3 GPa.", "The r²SCAN+rVV10 gap changes by +4 meV when squeezed and by −4 meV when stretched, so dE/d ln V is −0.35 eV and dE/dP is 4.2 meV per GPa.", "The least direct gap changes by +68 meV when squeezed and by −67 meV when stretched, so its dE/d ln V is −6.78 eV and its dE/dP is 79.4 meV per GPa.", "A slope of under 1 eV in the volume is within the method's error, so even its sign is unsure.", "The remaining notes are on the crystal's structure and ground state.", "Learned potentials relaxed some other structures of this formula and put them higher, and DFT didn't calculate them, so one may still be lower.", "A further run in VASP shows that spin–orbit coupling may open, close or invert a gap in the ground state."]}, "run_times": {"this_property": ["Our DFT code, r²SCAN+rVV10 relaxation in a fixed cell, 3 runs (3 atoms, 8×8×8 k-mesh, 1 step): 9 to 10 s each on 4 vCPUs (AMD EPYC), summing to 29 s.", "Our DFT code, r²SCAN+rVV10 single point with band energies, 2 runs (3 atoms, 7×7×7 k-mesh, bands at 68 k-points): 9 s each on 4 vCPUs (AMD EPYC).", "Together these used 3.1 vCPU-minutes."]}}